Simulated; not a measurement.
{"formula": "Nb4AuSnB2", "space_group": "P-6m2", "property": "Mössbauer parameters", "of": {"nucleus": "119Sn"}, "method": {"name": "r²SCAN", "program": "dft", "known_error": "In our tests its isomer shifts missed 27 measured ones by 0.12 mm/s on average, and its splittings were typically a quarter off, and too large for tin(II)."}, "notes": ["The parameters are for atoms at rest. Velocities are for the γ ray of 23.87 keV. The splitting has the sign of eQVzz, for the excited level's tabulated quadrupole moment Q of −132 mb (Stone, IAEA, INDC(NDS)-0833, 2021).", "The isomer shift is against CaSnO₃ or SnO₂, from the density at the nucleus by a straight line that is fitted to the measured shifts of 27 sites. How well it ranks similar crystals hasn't been tested.", "Spin–orbit coupling is left out, which can move the gradients at and beside Au and Sn. In our tests it moved some heavy elements' by next to nothing, and Bi's in Bi₂Se₃ by over half."], "structure": {"cell": {"a": 3.248, "c": 13.959}, "sites": [["Nb", "2g", 0, 0, 0.3346], ["Nb", "2h", "1/3", "2/3", 0.1561], ["Au", "1a", 0, 0, 0], ["Sn", "1d", "1/3", "2/3", 0.5], ["B", "2i", "2/3", "1/3", 0.2443]], "relaxed_in": "r²SCAN", "starting_structure": "a calculated one from the Open Quantum Materials Database"}, "values": {"sites": {"Sn": {"isomer_shift_mm_per_s": 1.95, "quadrupole_splitting_mm_per_s": 2.3, "Vzz_1e21_V_per_m2": -27.8, "asymmetry": 0, "Vzz_axis": "along c"}}}, "ground_state": {"method": "r²SCAN", "program": "dft", "energy_above_hull_meV_per_atom": 99, "magnetic_order": "none"}, "notes_on_the_results": {"notes": ["By Löwdin's projections, Sn's valence shell holds 1.35 s and 2.73 p electrons, of which the p orbital along the axis of Vzz holds 1.13 electrons, and the two across it 0.80 each on average. These counts move charge from anions to cations, so they compare only between sites with like neighbours, and to about 0.03 electron. In our tests such counts followed large changes of a gradient, but not always those of about 10%. In a few test crystals an s electron was worth about +3.6 mm/s of shift, and a p electron −0.4."]}, "run_times": {"this_property": ["r²SCAN single point with electric field gradients (8 atoms, 3,750 k-points): 24 s on 16 vCPUs (Intel Xeon).", "r²SCAN single point with electric field gradients (8 atoms, 2,000 k-points): 47 s on 4 vCPUs (Intel Xeon).", "r²SCAN single point (8 atoms, 900 k-points): 49 s on 4 vCPUs (Intel Xeon).", "Together these used 13 vCPU-minutes."]}}